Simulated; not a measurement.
{"formula": "Ni5Pd2Pt2", "space_group": "C2/m", "property": "orbital make-up of the electronic states", "method": {"name": "r²SCAN, with Löwdin's projections of the states", "program": "our DFT code", "known_error": "In our tests on 61 crystals, our DFT code and VASP agreed within 0.05 eV on a centre and 1 point on a share nine times in ten, but another choice of orbitals often changes a share by 10 to 60% of itself, and typically moves a centre by 0.1 eV, or by 0.3 for an early metal's d and 0.7 for a metal's p."}, "notes": ["Our DFT code projects the states on free atoms' orbitals, made orthogonal by Löwdin's method, and our own script averages over energy, so counts and shares are approximate.", "A shell's centre is the mean energy of the middle 80% of its filled states, over all its element's atoms, and its marks are the means around their 10% and 90% points. Its count includes its share of the bonds, so a formally empty shell has one too.", "Energies are from the Fermi level, and states are counted down to −12 eV. A shell may have gaps between its marks, so its centre is a mean and needn't be a level. Weight in a distant band can pull a mark far out, and the centre too.", "Densities of states are of both spins, and are converged to about 5%, except beside narrow peaks and in dips. Those at the Fermi level are averaged over about 0.1 eV, so beside a steep edge they take in its tail.", "The rest of the states lies in shells that aren't named, such as most elements' outer s, or in no orbital, as between the atoms. Most metals' empty p shells aren't projected on, so their neighbours' counts and shares take in part of that weight.", "These states are calculated without spin–orbit coupling, which would split Pt 5d.", "The remaining notes are on the crystal's structure and ground state.", "r²SCAN can give a metal moments that are too large, or that the real one lacks, and can choose the wrong order."], "structure": {"cell": {"a": 11.029, "b": 3.752, "c": 5.85, "beta": 108.56}, "sites": [["Ni", "2a", 0, 0, 0], ["Ni", "4i", 0.2187, 0, 0.3163], ["Ni", "4i", 0.3332, 0, 0.0049], ["Pd", "4i", 0.1204, 0, 0.6779], ["Pt", "4i", 0.4374, 0, 0.6784]], "relaxed_in": "r²SCAN", "starting_structure": "a calculated one from the Alexandria database"}, "values": {"filled_shells": {"Ni 3d": {"electrons_per_atom": 8.7, "centre_eV": -2.15, "lower_mark_eV": -4.3, "upper_mark_eV": -0.6}, "Pd 4d": {"electrons_per_atom": 9.3, "centre_eV": -3.32, "lower_mark_eV": -5.5, "upper_mark_eV": -1.0}, "Pt 5d": {"electrons_per_atom": 9.1, "centre_eV": -3.54, "lower_mark_eV": -5.6, "upper_mark_eV": -0.9}}, "states_at_the_fermi_level_per_eV_per_atom": 1.09, "mean_states_per_eV_per_atom_in_ranges_from_the_fermi_level": {"−1.5 to 0 eV": 1.7, "−0.3 to 0 eV": 1.06, "0 to 0.3 eV": 1.11, "0 to 1.5 eV": 0.62}, "shares_at_the_fermi_level_percent": {"Ni 3d": 70, "Pt 5d": 11, "Pd 4d": 11, "the rest": 8}, "states_at_the_fermi_level_per_eV_per_atom_of_its_element": {"Ni 3d": 1.38, "Pd 4d": 0.53, "Pt 5d": 0.54}}, "ground_state": {"method": "r²SCAN", "program": "our DFT code", "energy_above_hull_meV_per_atom": 31, "magnetic_order": "ferromagnetic"}, "notes_on_the_results": {"notes": ["Within 1.5 eV of the Fermi level the density of states, per eV and atom and averaged over about 0.1 eV, is highest (2.44) at −1.20 eV. Within 1.5 eV of the Fermi level it is lowest (0.26) at +1.25 eV."]}, "run_times": {"this_property": ["Our DFT code, r²SCAN single point with density of states (9 atoms, 700 k-points, 4,332-point k-mesh for the density of states, spin-polarised): 2.7 min on 16 vCPUs (AMD EPYC)."]}}